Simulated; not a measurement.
{"formula": "Mg4Pt2AgAu", "space_group": "R-3m", "property": "Bader charges", "method": {"name": "r²SCAN, with Bader's analysis of the density", "program": "our DFT code", "known_error": "In our tests on over 100 crystals, our DFT code's and VASP's mean charges of an element differed by 0.01 e in the median, and by about 0.3 e at most, in perchlorates, where our DFT code's match a calculation with all the electrons."}, "notes": ["A Bader charge is not an oxidation state: in a salt it's usually smaller, and in an alloy it also counts how the atoms share the space.", "Our own script averages the atoms' charges, and gives any maximum of the density on a bond between two like atoms of a non-metal or metalloid to those atoms.", "Electrons between the atoms, as in an electride, count as an atom's unless the density has a maximum there.", "The values leave out spin–orbit coupling."], "values": {"mean_charges_e": {"Mg": 1.62, "Pt": -2.05, "Ag": -0.86, "Au": -1.5}, "mean_basin_volumes_Å3": {"Mg": 5.4, "Pt": 30.0, "Ag": 23.0, "Au": 27.1}}, "structure": {"cell": {"a": 4.535, "c": 22.226}, "sites": [["Mg", "6c", 0, 0, 0.126], ["Mg", "6c", 0, 0, 0.3759], ["Pt", "6c", 0, 0, 0.2513], ["Ag", "3a", 0, 0, 0], ["Au", "3b", 0, 0, 0.5]], "relaxed_in": "r²SCAN", "starting_structure": "a calculated one from the Alexandria database"}, "ground_state": {"method": "r²SCAN", "program": "our DFT code", "energy_above_hull_meV_per_atom": 10, "magnetic_order": "none"}, "run_times": {"this_property": ["Our DFT code, r²SCAN single point with Bader charges (8 atoms, 864 k-points): 28 s on 4 vCPUs (AMD EPYC)."]}}